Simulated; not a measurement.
{"material": "amorphous SiO₂/largely crystalline HfO₂ with an oxide layer of 75% Lu and 25% P", "family": "dipole layers between amorphous silica and largely crystalline hafnia", "design": {"dopant": "Lu", "codopant": "P", "share": 25}, "added_cations_1e14_per_cm2": {"Lu": 5.44, "P": 1.81}, "method": "Learned potentials made this structure. NEP89 quenched the two films, and PET-MAD relaxed them, and then, with every mass set to 25 u, melted the middle of the stack at 5000 K, held it at 3200 K for 4.5 ps, cooled it to 1400 K in 9 ps and then to 100 K, and relaxed it. r²SCAN at 500 eV (PAW, Γ point, dipole correction) then relaxed it for up to 12 steps, towards 0.12 eV/Å. Atoms tagged 0 stayed where the potentials put them, and those tagged 2 moved as one body. The undoped stacks' and crystalline oxides' values were calculated beforehand in the DFT code, with the same PAW files. A threshold shift is the vacuum step of a blank, which is the same stack with a layer of HfO₂, less this stack's. In trials with P alone, no chain of bonds joined the silica to the hafnia in 3 of 16 cells. The shift of such a cell is that of two separate faces with the oxide between them, and not of a bonded gate stack.", "check_against_measurements": "This method missed its check: for six elements, differences between mean shifts were 0.32 V off, where 0.25 was allowed and predicting no change gives 0.44. That supports a large change's direction, and not its size. The other quantities are unchecked. No measured shift was compared for Lu. No measured shift was compared for P.", "limits": "There is no silicon channel, gate metal or fixed charge, and the layer was put at the interface by hand. The potentials have no explicit long-range electrostatics. PET-MAD's energies favour large dipoles more than r²SCAN's do, so it probably exaggerates differences between layers. The slab's free faces can set its gap. The melt's height is fixed by an assumed volume for each oxide, which the added thickness mostly repeats.", "note": "This is one small glass. Its step scatters from glass to glass by 0.6 to 1.2 V, depending on the layer, so only the mean of many is a prediction. A state's shares are as the DFT code divides it among the atoms, and another division would give other shares.", "zero_of_the_shifts": "The blank only adds HfO₂ to HfO₂, which should shift nothing, yet its vacuum step lies 0.26 ± 0.05 V from that of the stack with no layer, for an unknown cause. So the zero of these shifts is unsure by about that much, and those from the blank were mostly more negative than the measured ones.", "threshold_shift_of_all_cells_V": {"mean": -0.301, "standard_error": 0.088, "cells": 125, "mean_from_the_stack_with_no_layer": -0.046}, "r2SCAN": {"vacuum_step_hafnia_less_silica_eV": -2.562, "slab_gap_eV": 3.377, "highest_filled_state_shares": {"Si": 0.03, "O": 0.91, "Hf": 0.0, "Lu": 0.06, "P": 0.0}, "lowest_empty_state_shares": {"Si": 0.0, "O": 0.4, "Hf": 0.6, "Lu": 0.0, "P": 0.0}, "threshold_shift_V": 0.962, "largest_force_left_eV_per_angstrom": 0.255, "dopants": {"Lu": {"effective_coordination_number": 4.47, "oxygen_bond_angstrom": 2.144, "share_of_its_oxygens_on_Si": 0.62, "share_of_its_oxygens_on_Hf": 0.42}, "P": {"effective_coordination_number": 3.98, "oxygen_bond_angstrom": 1.538, "share_of_its_oxygens_on_Si": 0.25, "share_of_its_oxygens_on_Hf": 0.62}}, "Si_O_Si_bridges": 38, "oxygens_on_one_Si": 20, "O_O_bonds": 0}, "structure_from_the_learned_potentials": {"cell_angstrom": [10.5, 10.5, 29.0], "elements": "Si Si Si Si O Si O O O O O O O O Si O Si O O O O Si Si O Si O Si Si O Si O Si O O Si O O Si Si O Si O O O Si O Si O O O O O O O O Si O O O Si O O O O O O Si O O O Si O O O O Hf Hf Hf O O Hf O Hf O Hf O O Hf O O Hf Hf O O Hf Hf O O Hf Hf O O O O Hf O O Hf O Hf O O Hf O O O O O O O Hf O O O O Hf Hf O O O O O Hf Hf O O O O O O O O Hf Hf O O Lu O O O Lu O O Lu P O O Lu P O O O O Lu O Lu", "tags": "1011010101001010100110011001000000101001000111001101111100101101010111101222222221111221111221211111112211122121212122121112112122111222121222221111111111111111111111", "positions_angstrom": [[4.914, 0.32, 18.771], [0.029, 0.477, 6.094], [2.601, 9.657, 11.58], [1.378, 0.919, 9.675], [0.359, 4.674, 5.454], [9.83, 3.218, 10.546], [9.82, 3.483, 7.476], [9.447, 2.863, 12.023], [0.684, 6.24, 7.664], [7.064, 7.642, 13.718], [0.181, 1.954, 5.442], [3.672, 9.9, 7.746], [0.182, 7.141, 10.136], [10.15, 7.222, 5.465], [4.492, 3.912, 9.435], [7.643, 7.976, 5.543], [10.384, 5.938, 9.098], [6.54, 6.491, 7.341], [8.519, 3.264, 5.174], [5.333, 0.048, 9.629], [1.182, 8.885, 11.88], [5.299, 6.483, 8.353], [2.772, 0.63, 7.144], [2.432, 0.351, 15.805], [7.861, 8.671, 12.791], [7.267, 3.893, 7.396], [9.726, 9.904, 8.614], [3.598, 1.358, 16.248], [4.418, 3.445, 7.845], [9.18, 8.419, 5.97], [9.658, 9.838, 5.294], [4.358, 3.107, 6.274], [4.987, 6.878, 5.263], [2.139, 1.494, 8.372], [10.449, 5.36, 13.784], [1.559, 10.446, 6.302], [5.449, 9.485, 18.025], [0.732, 6.16, 6.034], [6.57, 6.749, 5.753], [5.218, 7.987, 8.942], [3.713, 6.039, 5.925], [9.44, 8.628, 7.589], [3.912, 6.239, 7.529], [5.46, 3.0, 10.445], [4.39, 9.37, 9.135], [6.485, 1.842, 12.442], [8.556, 4.02, 8.351], [9.779, 0.637, 7.538], [3.592, 9.79, 12.813], [0.992, 4.256, 13.28], [2.232, 6.563, 5.532], [0.471, 2.145, 10.167], [5.343, 5.327, 9.458], [8.986, 8.159, 11.755], [8.452, 3.088, 9.665], [0.059, 7.725, 11.67], [7.074, 5.351, 5.103], [8.817, 5.601, 8.674], [0.115, 4.603, 10.108], [9.993, 3.36, 5.865], [8.852, 5.048, 13.787], [2.23, 0.736, 11.074], [3.708, 4.437, 5.577], [0.689, 9.996, 9.333], [3.584, 1.677, 6.186], [0.27, 6.696, 12.895], [7.146, 3.866, 5.771], [3.071, 3.99, 10.164], [3.246, 9.002, 10.246], [8.582, 10.224, 9.674], [5.454, 3.089, 12.124], [5.812, 2.971, 5.541], [0.771, 10.233, 20.323], [0.805, 6.672, 23.844], [7.809, 6.672, 23.837], [4.308, 0.053, 22.367], [6.057, 2.718, 23.467], [7.808, 0.055, 22.368], [6.058, 4.188, 22.075], [9.56, 6.717, 21.882], [9.557, 2.717, 23.474], [6.164, 1.334, 18.815], [0.977, 9.936, 16.945], [4.927, 5.688, 15.713], [9.643, 8.685, 20.051], [6.059, 6.716, 21.882], [9.558, 4.188, 22.083], [6.11, 6.684, 19.786], [8.193, 2.854, 19.78], [4.58, 5.228, 20.187], [4.265, 7.877, 17.164], [7.808, 5.303, 22.364], [7.804, 3.865, 23.895], [5.734, 3.669, 17.914], [0.808, 5.305, 22.37], [6.006, 3.129, 19.908], [3.342, 2.939, 16.042], [6.002, 6.986, 17.836], [2.316, 2.208, 19.448], [2.484, 8.985, 19.871], [0.276, 2.791, 19.687], [6.713, 9.654, 12.213], [2.554, 1.468, 21.885], [2.557, 9.441, 22.083], [9.439, 1.213, 19.193], [4.081, 10.414, 20.136], [2.634, 9.068, 17.874], [0.806, 0.055, 22.37], [6.06, 1.465, 21.884], [9.554, 4.41, 19.601], [2.554, 6.719, 21.886], [7.876, 7.794, 19.592], [4.308, 5.304, 22.366], [8.538, 1.678, 17.495], [4.309, 6.67, 23.84], [5.143, 1.048, 15.716], [9.557, 9.44, 22.078], [4.308, 3.863, 23.893], [1.029, 0.998, 18.159], [6.058, 9.437, 22.078], [6.845, 2.155, 16.646], [1.019, 7.672, 19.745], [7.529, 5.221, 20.177], [0.807, 1.423, 23.845], [8.311, 10.389, 20.265], [4.106, 4.492, 16.972], [2.558, 2.717, 23.47], [3.967, 7.603, 19.699], [7.806, 9.114, 23.895], [0.804, 9.115, 23.895], [0.778, 5.228, 20.314], [2.604, 3.98, 18.646], [2.593, 5.861, 19.566], [2.556, 7.968, 23.471], [4.308, 9.112, 23.894], [0.808, 3.865, 23.897], [0.162, 5.7, 15.443], [7.808, 1.422, 23.844], [4.177, 2.568, 20.182], [4.307, 1.421, 23.839], [2.558, 4.19, 22.081], [9.557, 1.468, 21.888], [6.058, 7.966, 23.467], [9.557, 7.966, 23.468], [9.94, 5.512, 17.869], [6.268, 4.342, 12.832], [2.168, 3.201, 11.865], [0.397, 7.728, 16.835], [7.521, 9.797, 15.823], [7.086, 3.678, 15.501], [6.727, 5.7, 14.533], [3.985, 2.898, 12.718], [8.559, 6.92, 16.348], [8.002, 3.082, 13.492], [10.025, 6.496, 16.623], [3.714, 1.176, 17.948], [8.82, 9.731, 13.684], [5.24, 9.878, 14.009], [8.649, 10.461, 15.026], [8.11, 1.386, 14.841], [9.608, 9.561, 18.239], [10.03, 10.455, 15.633], [3.077, 6.205, 17.627], [7.59, 8.532, 17.537], [4.619, 8.527, 15.431], [6.959, 0.62, 10.634]]}, "structure_after_r2SCAN": {"cell_angstrom": [10.5, 10.5, 29.0], "elements": "Si Si Si Si O Si O O O O O O O O Si O Si O O O O Si Si O Si O Si Si O Si O Si O O Si O O Si Si O Si O O O Si O Si O O O O O O O O Si O O O Si O O O O O O Si O O O Si O O O O Hf Hf Hf O O Hf O Hf O Hf O O Hf O O Hf Hf O O Hf Hf O O Hf Hf O O O O Hf O O Hf O Hf O O Hf O O O O O O O Hf O O O O Hf Hf O O O O O Hf Hf O O O O O O O O Hf Hf O O Lu O O O Lu O O Lu P O O Lu P O O O O Lu O Lu", "tags": "1011010101001010100110011001000000101001000111001101111100101101010111101222222221111221111221211111112211122121212122121112112122111222121222221111111111111111111111", "positions_angstrom": [[5.852, 0.337, 18.545], [0.029, 0.477, 6.094], [2.629, 9.683, 11.523], [1.36, 0.882, 9.627], [0.359, 4.674, 5.454], [9.981, 3.27, 10.452], [9.82, 3.483, 7.476], [9.908, 3.022, 12.005], [0.684, 6.24, 7.664], [7.634, 7.689, 13.934], [0.181, 1.954, 5.442], [3.672, 9.9, 7.746], [0.196, 7.177, 10.07], [10.15, 7.222, 5.465], [4.577, 3.877, 9.426], [7.643, 7.976, 5.543], [10.39, 5.959, 9.06], [6.54, 6.491, 7.341], [8.519, 3.264, 5.174], [5.323, 0.017, 9.688], [1.236, 8.931, 11.866], [5.299, 6.483, 8.353], [2.772, 0.63, 7.144], [3.388, 0.452, 15.545], [8.162, 8.777, 12.916], [7.267, 3.893, 7.396], [9.726, 9.904, 8.614], [4.474, 1.483, 16.132], [4.418, 3.445, 7.845], [9.18, 8.419, 5.97], [9.658, 9.838, 5.294], [4.358, 3.107, 6.274], [4.987, 6.878, 5.263], [2.139, 1.494, 8.372], [10.854, 5.372, 13.715], [1.559, 10.446, 6.302], [6.3, 9.507, 17.758], [0.732, 6.16, 6.034], [6.57, 6.749, 5.753], [5.23, 7.985, 8.944], [3.713, 6.039, 5.925], [9.44, 8.628, 7.589], [3.912, 6.239, 7.529], [5.627, 2.986, 10.397], [4.393, 9.357, 9.118], [6.75, 1.877, 12.408], [8.556, 4.02, 8.351], [9.779, 0.637, 7.538], [3.637, 9.852, 12.724], [1.412, 4.264, 13.296], [2.232, 6.563, 5.532], [0.35, 2.04, 9.958], [5.36, 5.324, 9.459], [9.138, 8.23, 11.768], [8.496, 3.171, 9.735], [0.174, 7.738, 11.6], [7.074, 5.351, 5.103], [8.817, 5.601, 8.674], [0.249, 4.621, 9.974], [9.993, 3.36, 5.865], [9.262, 5.033, 13.815], [2.222, 0.758, 11.031], [3.708, 4.437, 5.577], [0.7, 9.944, 9.309], [3.584, 1.677, 6.186], [0.516, 6.646, 12.726], [7.146, 3.866, 5.771], [3.183, 3.865, 10.206], [3.229, 8.992, 10.199], [8.59, 10.205, 9.677], [5.706, 3.119, 12.067], [5.812, 2.971, 5.541], [1.767, 10.279, 20.129], [1.8, 6.66, 23.648], [8.804, 6.659, 23.641], [5.303, 0.041, 22.171], [7.053, 2.705, 23.271], [8.803, 0.042, 22.172], [7.053, 4.176, 21.879], [10.555, 6.704, 21.686], [10.552, 2.705, 23.278], [7.131, 1.321, 18.566], [1.894, 9.968, 16.706], [5.606, 5.941, 15.751], [10.635, 8.723, 19.835], [7.054, 6.703, 21.686], [10.554, 4.176, 21.887], [7.084, 6.706, 19.586], [9.154, 2.853, 19.731], [5.575, 5.239, 20.015], [5.145, 7.813, 16.897], [8.804, 5.29, 22.168], [8.799, 3.853, 23.699], [6.692, 3.708, 17.83], [1.803, 5.292, 22.174], [6.999, 3.134, 19.768], [4.177, 3.052, 15.972], [6.953, 7.074, 17.671], [3.295, 2.206, 19.311], [3.471, 9.024, 19.624], [1.261, 2.808, 19.526], [6.93, 9.687, 12.371], [3.55, 1.456, 21.689], [3.552, 9.429, 21.887], [10.437, 1.274, 19.001], [5.076, 10.428, 19.938], [3.539, 9.101, 17.647], [1.801, 0.043, 22.174], [7.055, 1.453, 21.688], [10.501, 4.418, 19.406], [3.549, 6.707, 21.69], [8.819, 7.878, 19.464], [5.303, 5.291, 22.17], [9.576, 2.04, 17.38], [5.305, 6.658, 23.644], [5.974, 1.144, 15.579], [10.552, 9.427, 21.882], [5.304, 3.85, 23.697], [1.98, 1.023, 17.93], [7.054, 9.425, 21.882], [7.792, 2.135, 16.522], [2.002, 7.705, 19.607], [8.531, 5.255, 19.985], [1.802, 1.41, 23.649], [9.308, 10.421, 20.067], [5.018, 4.511, 16.958], [3.553, 2.704, 23.274], [4.927, 7.637, 19.549], [8.801, 9.101, 23.699], [1.8, 9.102, 23.7], [1.717, 5.236, 20.129], [3.592, 3.994, 18.559], [3.532, 5.904, 19.463], [3.552, 7.955, 23.275], [5.304, 9.1, 23.698], [1.803, 3.853, 23.701], [0.783, 5.803, 15.28], [8.803, 1.41, 23.648], [5.169, 2.556, 20.033], [5.302, 1.408, 23.643], [3.553, 4.177, 21.885], [10.552, 1.456, 21.692], [7.053, 7.953, 23.271], [10.552, 7.954, 23.272], [10.831, 5.647, 17.742], [6.548, 4.39, 12.695], [2.382, 3.047, 11.922], [1.404, 7.776, 16.644], [8.471, 10.349, 16.077], [7.498, 3.654, 15.338], [7.188, 5.706, 14.343], [4.275, 2.834, 12.721], [9.478, 7.22, 16.345], [8.351, 3.096, 13.34], [10.886, 6.644, 16.511], [4.616, 1.224, 17.806], [9.202, 9.849, 13.698], [5.299, 10.161, 13.859], [9.488, 10.672, 14.956], [9.143, 1.646, 14.702], [10.59, 9.648, 18.038], [10.939, 10.462, 15.331], [3.928, 6.228, 17.557], [8.456, 8.701, 17.461], [5.156, 8.643, 15.207], [6.997, 0.59, 10.623]]}, "run_times": ["melt and quench of 2 cells with the learned potential PET-MAD, 64 runs (166 atoms): 4,031 to 7,036 s each on 4 vCPUs (AMD EPYC).", "r²SCAN relaxation, 126 runs (166 atoms): 109 to 1,159 s each on 16 vCPUs (AMD EPYC, Intel Xeon).", "HSE06 single point, 4 runs (166 atoms): 487 to 1,197 s each on 16 vCPUs (AMD EPYC, Intel Xeon)."]}